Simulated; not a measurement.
{"formula": "Ba3Tb2O5Cl2", "space_group": "I4/mmm", "property": "large polarons", "method": {"name": "r²SCAN, by Fröhlich's model and Feynman's solution of it, from the band masses, the Born charges and the vibrations at Γ", "program": "our DFT code", "known_error": "In our tests on six simple semiconductors and halides, the electrons' coupling lay within 20% of the value that follows from measurements in five (listed by Devreese, arXiv:cond-mat/0004497) and was half of it in CuCl (whose measured phonon we took from memory), and holes, edges of d or f bands and compounds of Pb, Bi or Po weren't tested; none of those tests used our PAW files with 4f in the core."}, "notes": ["The remaining notes are on the crystal's structure and ground state.", "Tb is calculated as trivalent, with its 4f electrons held in the core, so their moment and levels are left out. Its PAW file is pslibrary's, regenerated with an added f projector that was set by agreement with VASP.", "Tb's filled 4f level can really lie above the anions' bands, and narrow the gap greatly.", "The gap in r²SCAN is usually too narrow, unless a real 4f level lies inside it."], "caution": "Some of these results are doubtful; see the notes after them.", "values": {"electron_frohlich_coupling": null, "electron_polaron_binding_meV": null, "electron_polaron_mass_m_e": null, "hole_frohlich_coupling": null, "hole_polaron_binding_meV": null, "hole_polaron_mass_m_e": null, "mean_longitudinal_polar_phonon_meV": null}, "structure": {"cell": {"a": 4.444, "c": 24.975}, "sites": [["Ba", "2a", 0, 0, 0], ["Ba", "4e", 0, 0, 0.162], ["Tb", "4e", 0, 0, 0.4141], ["O", "2b", 0, 0, 0.5], ["O", "8g", 0, 0.5, 0.0975], ["Cl", "4e", 0, 0, 0.2944]], "relaxed_in": "r²SCAN", "starting_structure": "a calculated one from the Open Quantum Materials Database"}, "ground_state": {"method": "r²SCAN", "program": "our DFT code", "energy_above_hull_meV_per_atom": 6, "magnetic_order_without_4f_moments": "none"}, "notes_on_the_results": {"notes": ["A vibration at Γ is imaginary, at 57i cm⁻¹, so the crystal would distort. That vibration's kinetic energy is 73% Ba and 24% O. The model can't be solved with that vibration. ε∞, which doesn't depend on the vibrations, is 3.64."]}, "run_times": {"this_property": ["Our DFT code, r²SCAN DFPT Γ-point phonons, permittivity and Born charges with their ground state (12 atoms, 49 k-points, 128-point k-mesh for the field's response in a reduced basis, 576-point k-mesh for the sum of the electric susceptibility): 4.2 min on 16 vCPUs (Intel Xeon).", "Our DFT code, r²SCAN single point with band energies, 2 runs (12 atoms, 49 k-points, bands at 49 k-points): 13 s each on 4 vCPUs (Intel Xeon).", "Together these used 69 vCPU-minutes."]}}